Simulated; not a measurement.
{"series": "The Bi–Ni system: Hall coefficients", "what_changes": "the structure, and the share of Ni where the formulas differ", "about": "These values are gathered from the members' own records, and the series may have further members that aren't given here. A pair of members is compared in the methods that have both. The methods disagree on it if two put it in opposite orders, each by more than any stated margin, and it's otherwise too close to tell if one is within that margin. Signs are counted likewise. A percentage is null where the mean size is within the margin. Agreement between methods doesn't show that they're right.", "quantities": [{"quantity": "the mean weak-field Hall coefficient at 295 K, for equal mean free paths, in 1e-10 m³/C", "methods_and_checks": ["Plane-wave PAW DFT, on perfect crystals at zero pressure, some of which may really be disordered, or stable only at another pressure or temperature. The main method is r²SCAN. Every method takes the main one's 0 K lattice. The transport is semiclassical, and the scattering isn't calculated: all states are assumed to have equal paths. The mean is a third of the Hall tensor's trace, and is negative for electrons. Our Hall coefficients missed their lab check, which was fixed beforehand for equal paths. In 15 nonmagnetic compounds at room temperature, two of them silicides and none an aluminide, the main method's differed from the measured ones by a median 59%, with one sign wrong, and 5 of 14 elements' signs were wrong too. For equal times the compounds' differed by 57%, with no sign wrong. With the phonons' own scattering they differed by 39%, with no sign wrong, in the 14 that gave a value. Most of the measurements are of films or were read off figures, and three doubtful ones were left out. Other studies of three of our worst misses, which we looked for only afterwards, differ from those used by up to tenfold and lie nearer to ours, so these figures may overstate our errors up to twofold."], "members": [{"member": "NiBi3 (Pnma)", "note": "Dispersion may matter to its structure, and was left out, so any weakly bound layers or chains may lie too far apart. For a field along at least one axis, the Hall coefficient's sign depends on the scattering. In r²SCAN its ρλ differs 3.2-fold between directions, so a polycrystal's Hall coefficient can lie far from this mean.", "r²SCAN": 4.13, "PBEsol": 3.48, "LAK": 3.98, "HSE06": 3.77, "r²SCAN with spin–orbit coupling": -2.35}, {"member": "NiBi2 (C2/m)", "note": "In HSE06 the program warned of a possible lower state, with a gap or unpaired spins, though true metals can get that warning too. None was searched for. The mean Hall coefficient's sign depends on the scattering: r²SCAN's for equal paths is the opposite of that for equal times, and so may be wrong. In r²SCAN its bands' parts of the mean Hall coefficient for equal paths nearly cancel, so unequal scattering could change even its sign.", "r²SCAN": -1.4, "PBEsol": -1.63, "LAK": -1.36, "HSE06": -1.68, "r²SCAN with spin–orbit coupling": -3.89}, {"member": "NiBi (P6_3/mmc)", "note": "In HSE06 the program warned of a possible lower state, with a gap or unpaired spins, though true metals can get that warning too. None was searched for.", "r²SCAN": -0.842, "PBEsol": -0.862, "LAK": -0.824, "HSE06": -1.04, "r²SCAN with spin–orbit coupling": -0.856}], "agreement": {"margin": 0.05, "all methods": {"on_each_member's_sign": {"agree": 2, "disagree": 1}, "on_each_pair's_order": {"agree": 2, "disagree": 1}}, "PBEsol against r²SCAN": {"on_each_member's_sign": {"agree": 3, "disagree": 0}, "on_each_pair's_order": {"agree": 3, "disagree": 0}, "mean_difference": -0.3, "mean_absolute_difference_as_percent_of_the_mean_size": 14.1, "mean_absolute_difference_in_changes_between_members_as_percent_of_their_mean_size": 11.4}, "LAK against r²SCAN": {"on_each_member's_sign": {"agree": 3, "disagree": 0}, "on_each_pair's_order": {"agree": 3, "disagree": 0}, "mean_difference": -0.0307, "mean_absolute_difference_as_percent_of_the_mean_size": 3.3, "mean_absolute_difference_in_changes_between_members_as_percent_of_their_mean_size": 3.4}, "HSE06 against r²SCAN": {"on_each_member's_sign": {"agree": 3, "disagree": 0}, "on_each_pair's_order": {"agree": 3, "disagree": 0}, "mean_difference": -0.279, "mean_absolute_difference_as_percent_of_the_mean_size": 13.2, "mean_absolute_difference_in_changes_between_members_as_percent_of_their_mean_size": 2.9}, "r²SCAN with spin–orbit coupling against r²SCAN": {"on_each_member's_sign": {"agree": 2, "disagree": 1}, "on_each_pair's_order": {"agree": 2, "disagree": 1}, "mean_difference": -2.99, "mean_absolute_difference_as_percent_of_the_mean_size": 141.0, "mean_absolute_difference_in_changes_between_members_as_percent_of_their_mean_size": 116.9}}}, {"quantity": "the mean weak-field Hall coefficient at 295 K, for equal relaxation times, in 1e-10 m³/C", "methods_and_checks": ["Plane-wave PAW DFT, on perfect crystals at zero pressure, some of which may really be disordered, or stable only at another pressure or temperature. The main method is r²SCAN. Every method takes the main one's 0 K lattice. The transport is semiclassical, and the scattering isn't calculated: all states are assumed to have equal times. The mean is a third of the Hall tensor's trace, and is negative for electrons. Our Hall coefficients missed their lab check, which was fixed beforehand for equal paths. In 15 nonmagnetic compounds at room temperature, two of them silicides and none an aluminide, the main method's differed from the measured ones by a median 59%, with one sign wrong, and 5 of 14 elements' signs were wrong too. For equal times the compounds' differed by 57%, with no sign wrong. With the phonons' own scattering they differed by 39%, with no sign wrong, in the 14 that gave a value. Most of the measurements are of films or were read off figures, and three doubtful ones were left out. Other studies of three of our worst misses, which we looked for only afterwards, differ from those used by up to tenfold and lie nearer to ours, so these figures may overstate our errors up to twofold."], "members": [{"member": "NiBi3 (Pnma)", "note": "Dispersion may matter to its structure, and was left out, so any weakly bound layers or chains may lie too far apart. For a field along at least one axis, the Hall coefficient's sign depends on the scattering. In r²SCAN its ρλ differs 3.2-fold between directions, so a polycrystal's Hall coefficient can lie far from this mean.", "r²SCAN": 1.14, "PBEsol": 0.488, "LAK": 1.11, "HSE06": 0.96, "r²SCAN with spin–orbit coupling": -3.54}, {"member": "NiBi2 (C2/m)", "note": "In HSE06 the program warned of a possible lower state, with a gap or unpaired spins, though true metals can get that warning too. None was searched for. The mean Hall coefficient's sign depends on the scattering: r²SCAN's for equal paths is the opposite of that for equal times, and so may be wrong. In r²SCAN its bands' parts of the mean Hall coefficient for equal paths nearly cancel, so unequal scattering could change even its sign.", "r²SCAN": 0.083, "PBEsol": -0.414, "LAK": 0.351, "HSE06": -0.502, "r²SCAN with spin–orbit coupling": -2.53}, {"member": "NiBi (P6_3/mmc)", "note": "In HSE06 the program warned of a possible lower state, with a gap or unpaired spins, though true metals can get that warning too. None was searched for.", "r²SCAN": -0.892, "PBEsol": -0.878, "LAK": -0.857, "HSE06": -0.718, "r²SCAN with spin–orbit coupling": -1.15}], "agreement": {"margin": 0.05, "all methods": {"on_each_member's_sign": {"agree": 1, "disagree": 2}, "on_each_pair's_order": {"agree": 0, "disagree": 3}}, "PBEsol against r²SCAN": {"on_each_member's_sign": {"agree": 2, "disagree": 1}, "on_each_pair's_order": {"agree": 3, "disagree": 0}, "mean_difference": -0.378, "mean_absolute_difference_as_percent_of_the_mean_size": 55.0, "mean_absolute_difference_in_changes_between_members_as_percent_of_their_mean_size": 32.8}, "LAK against r²SCAN": {"on_each_member's_sign": {"agree": 3, "disagree": 0}, "on_each_pair's_order": {"agree": 3, "disagree": 0}, "mean_difference": 0.091, "mean_absolute_difference_as_percent_of_the_mean_size": 15.7, "mean_absolute_difference_in_changes_between_members_as_percent_of_their_mean_size": 14.7}, "HSE06 against r²SCAN": {"on_each_member's_sign": {"agree": 2, "disagree": 1}, "on_each_pair's_order": {"agree": 3, "disagree": 0}, "mean_difference": -0.197, "mean_absolute_difference_as_percent_of_the_mean_size": 44.4, "mean_absolute_difference_in_changes_between_members_as_percent_of_their_mean_size": 37.4}, "r²SCAN with spin–orbit coupling against r²SCAN": {"on_each_member's_sign": {"agree": 1, "disagree": 2}, "on_each_pair's_order": {"agree": 0, "disagree": 3}, "mean_difference": -2.52, "mean_absolute_difference_as_percent_of_the_mean_size": 357.0, "mean_absolute_difference_in_changes_between_members_as_percent_of_their_mean_size": 217.6}}}, {"quantity": "the transverse magnetoresistance at 295 K, in 10 T and for a path of 10 nm, in %", "methods_and_checks": ["Plane-wave PAW DFT, on perfect crystals at zero pressure, some of which may really be disordered, or stable only at another pressure or temperature. The main method is r²SCAN. Every method takes the main one's 0 K lattice. The transport is semiclassical, and the scattering isn't calculated: all states are assumed to have equal paths. It's a mean over three axes at right angles, and has no lab check."], "members": [{"member": "NiBi3 (Pnma)", "note": "Dispersion may matter to its structure, and was left out, so any weakly bound layers or chains may lie too far apart.", "r²SCAN": 3.3, "PBEsol": 3.7, "LAK": 3.2, "HSE06": 3.5, "r²SCAN with spin–orbit coupling": 2.0}, {"member": "NiBi2 (C2/m)", "note": "In HSE06 the program warned of a possible lower state, with a gap or unpaired spins, though true metals can get that warning too. None was searched for.", "r²SCAN": 2.1, "PBEsol": 2.2, "LAK": 2.0, "HSE06": 2.1, "r²SCAN with spin–orbit coupling": 1.7}, {"member": "NiBi (P6_3/mmc)", "note": "In HSE06 the program warned of a possible lower state, with a gap or unpaired spins, though true metals can get that warning too. None was searched for.", "r²SCAN": 0.94, "PBEsol": 0.94, "LAK": 0.96, "HSE06": 0.91, "r²SCAN with spin–orbit coupling": 1.0}], "agreement": {"margin": 0.01, "all methods": {"on_each_member's_sign": {"agree": 3, "disagree": 0}, "on_each_pair's_order": {"agree": 3, "disagree": 0}}, "PBEsol against r²SCAN": {"on_each_member's_sign": {"agree": 3, "disagree": 0}, "on_each_pair's_order": {"agree": 3, "disagree": 0}, "mean_difference": 0.167, "mean_absolute_difference_as_percent_of_the_mean_size": 7.9, "mean_absolute_difference_in_changes_between_members_as_percent_of_their_mean_size": 16.9}, "LAK against r²SCAN": {"on_each_member's_sign": {"agree": 3, "disagree": 0}, "on_each_pair's_order": {"agree": 3, "disagree": 0}, "mean_difference": -0.06, "mean_absolute_difference_as_percent_of_the_mean_size": 3.5, "mean_absolute_difference_in_changes_between_members_as_percent_of_their_mean_size": 5.1}, "HSE06 against r²SCAN": {"on_each_member's_sign": {"agree": 3, "disagree": 0}, "on_each_pair's_order": {"agree": 3, "disagree": 0}, "mean_difference": 0.0567, "mean_absolute_difference_as_percent_of_the_mean_size": 3.6, "mean_absolute_difference_in_changes_between_members_as_percent_of_their_mean_size": 9.7}, "r²SCAN with spin–orbit coupling against r²SCAN": {"on_each_member's_sign": {"agree": 3, "disagree": 0}, "on_each_pair's_order": {"agree": 3, "disagree": 0}, "mean_difference": -0.547, "mean_absolute_difference_as_percent_of_the_mean_size": 27.8, "mean_absolute_difference_in_changes_between_members_as_percent_of_their_mean_size": 57.6}}}]}